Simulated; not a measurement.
{"formula": "Cu2IrIn", "space_group": "P4/mmm", "property": "Mössbauer parameters", "of": {"nucleus": "193Ir"}, "method": {"name": "r²SCAN", "program": "dft", "known_error": "These runs use's own PAW data, which differ from the ground state's."}, "notes": ["Spin–orbit coupling is left out, which can move the gradients at and beside Ir and In. In our tests it moved some heavy elements' by next to nothing, and Bi's in Bi₂Se₃ by over half."], "structure": {"cell": {"a": 3.846, "c": 3.864}, "sites": [["Cu", "2e", 0, 0.5, 0.5], ["Ir", "1a", 0, 0, 0], ["In", "1c", 0.5, 0.5, 0]], "relaxed_in": "r²SCAN", "starting_structure": "a calculated one from the Alexandria database"}, "values": {"sites": {"Ir": {"isomer_shift_mm_per_s": -1.1, "quadrupole_splitting_mm_per_s": -1.84, "Vzz_1e21_V_per_m2": -11.9, "asymmetry": 0, "Vzz_axis": "along c"}}}, "ground_state": {"method": "r²SCAN", "program": "dft", "energy_above_hull_meV_per_atom": 56, "magnetic_order": "none"}, "notes_on_the_results": {"notes": ["The parameters are for atoms at rest. Velocities are for the γ ray of 73 keV. The splitting has the sign of eQVzz, for the ground level's tabulated quadrupole moment Q of +751 mb (Stone, IAEA, INDC(NDS)-0833, 2021).", "By Löwdin's projections in the DFT code, Ir's d orbitals hold 8.35 electrons, and dxy + dx²−y² − (dxz + dyz)/2 − dz² is −0.10, with z along the axis of Vzz. These counts move charge from anions to cations, so they compare only between sites with like neighbours, and to about 0.03 electron. A positive imbalance makes Vzz more positive, but uneven p orbitals, which aren't counted, often outweigh it.", "The isomer shift is against Ir metal, from the density at the nucleus by a straight line that is fitted to the measured shifts of 7 sites. So few sites make the known error itself unsure, and five of them are complex ions, which we calculated in salts of our own choice."]}, "run_times": {"this_property": ["r²SCAN single point with electric field gradients (4 atoms, 17,640 k-points): 2.3 min on 4 vCPUs (Intel Xeon).", "r²SCAN single point with electric field gradients on a coarser k-mesh as a check (4 atoms, 6,750 k-points): 39 s on 4 vCPUs (Intel Xeon).", "r²SCAN single point (4 atoms, 3,456 k-points): 24 s on 4 vCPUs (AMD EPYC).", "Together these used 13 vCPU-minutes."]}}